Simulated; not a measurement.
{"formula": "La2YIn9", "space_group": "P4/mmm", "property": "electric field gradients and quadrupole couplings", "method": {"name": "r²SCAN", "program": "dft", "known_error": "In our tests on 74 crystals, 83 quadrupole couplings of various elements lay typically 10% from the measured ones, and within 25% four times in five, though small ones can be far off."}, "notes": ["The gradients are for atoms at rest. Vzz is the tensor's principal value of largest size. A coupling is the size of eQVzz/h, for the isotope's tabulated quadrupole moment Q (Stone, IAEA, INDC(NDS)-0833, 2021). A site's number counts its element's sites in the structure's order.", "Spin–orbit coupling is left out, which can move the gradients at and beside In. In our tests it moved some heavy elements' by next to nothing, and Bi's in Bi₂Se₃ by over half."], "caution": "Some of these results are doubtful; see the notes after them.", "structure": {"cell": {"a": 4.721, "c": 14.135}, "sites": [["La", "2g", 0, 0, 0.3287], ["Y", "1a", 0, 0, 0], ["In", "1c", 0.5, 0.5, 0], ["In", "2e", 0, 0.5, 0.5], ["In", "2h", 0.5, 0.5, 0.3321], ["In", "4i", 0, 0.5, 0.1599]], "relaxed_in": "r²SCAN", "starting_structure": "a calculated one from the Alexandria database"}, "values": {"sites": {"La": {"Vzz_1e21_V_per_m2": 1.39, "asymmetry": 0.0, "isotope": "139La", "quadrupole_coupling_size_MHz": 6.95, "highest_NQR_line_MHz": 1.49}, "Y": {"Vzz_1e21_V_per_m2": -1.72, "asymmetry": 0.0}, "In1": {"Vzz_1e21_V_per_m2": 11.3, "asymmetry": 0.0, "Vzz_axis": "along c", "isotope": "115In", "quadrupole_coupling_size_MHz": 211, "highest_NQR_line_MHz": 35.1}, "In2": {"Vzz_1e21_V_per_m2": 11.0, "asymmetry": 0.11, "Vzz_axis": "at right angles to c", "isotope": "115In", "quadrupole_coupling_size_MHz": 205, "highest_NQR_line_MHz": 34.2}, "In3": {"Vzz_1e21_V_per_m2": 11.8, "asymmetry": 0.0, "Vzz_axis": "along c", "isotope": "115In", "quadrupole_coupling_size_MHz": 221, "highest_NQR_line_MHz": 36.9}, "In4": {"Vzz_1e21_V_per_m2": 12.3, "asymmetry": 0.06, "Vzz_axis": "at right angles to c", "isotope": "115In", "quadrupole_coupling_size_MHz": 230, "highest_NQR_line_MHz": 38.4}}}, "ground_state": {"method": "r²SCAN", "program": "dft", "energy_above_hull_meV_per_atom": 5, "magnetic_order": "none"}, "notes_on_the_results": {"notes": ["By Löwdin's projections, In1's p orbital along the axis of Vzz holds 0.56 electrons, and the two across it 0.73 each on average; In3's p orbital along the axis of Vzz holds 0.53 electrons, and the two across it 0.68 each on average; In4's p orbital along the axis of Vzz holds 0.54 electrons, and the two across it 0.71 each on average. These counts move charge from anions to cations, so they compare only between sites with like neighbours, and to about 0.03 electron. In our tests an imbalance of under 0.2 electron followed the gradient poorly.", "At La and Y, a coarser mesh of k-points may change the gradient by up to a quarter, or by 0.04 × 10²¹ V/m² where it is small."]}, "run_times": {"this_property": ["r²SCAN single point with electric field gradients (12 atoms, 588 k-points): 12 s on 16 vCPUs (AMD EPYC).", "r²SCAN single point with electric field gradients (12 atoms, 288 k-points): 27 s on 4 vCPUs (AMD EPYC).", "r²SCAN single point (12 atoms, 288 k-points): 37 s on 4 vCPUs (AMD EPYC).", "Together these used 7.5 vCPU-minutes."]}}